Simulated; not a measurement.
{"formula": "CaRhZn4", "space_group": "F-43m", "property": "Bader charges", "method": {"name": "r²SCAN, with Bader's analysis of the density", "program": "our DFT code", "known_error": "In our tests on over 100 crystals, our DFT code's and VASP's mean charges of an element differed by 0.01 e in the median, and by about 0.3 e at most, in perchlorates, where our DFT code's match a calculation with all the electrons."}, "notes": ["A Bader charge is not an oxidation state: in a salt it's usually smaller, and in an alloy it also counts how the atoms share the space.", "Our own script averages the atoms' charges, and gives any maximum of the density on a bond between two like atoms of a non-metal or metalloid to those atoms.", "Electrons between the atoms, as in an electride, count as an atom's unless the density has a maximum there."], "values": {"mean_charges_e": {"Ca": 1.31, "Rh": -0.83, "Zn": -0.12}, "mean_basin_volumes_Å3": {"Ca": 12.1, "Rh": 22.3, "Zn": 14.7}}, "structure": {"cell": {"a": 7.199}, "sites": [["Ca", "4a", 0, 0, 0], ["Rh", "4c", 0.25, 0.25, 0.25], ["Zn", "16e", 0.6236, 0.6236, 0.6236]], "relaxed_in": "r²SCAN", "starting_structure": "a calculated one from the Alexandria database"}, "ground_state": {"method": "r²SCAN", "program": "our DFT code", "energy_above_hull_meV_per_atom": 80, "magnetic_order": "none"}, "run_times": {"this_property": ["Our DFT code, r²SCAN single point with Bader charges (6 atoms, 1,024 k-points): 18 s on 4 vCPUs (Intel Xeon)."]}}